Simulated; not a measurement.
{"formula": "Ho6Co2Al", "space_group": "Immm", "property": "electric field gradients and quadrupole couplings", "method": {"name": "r²SCAN", "program": "our DFT code", "known_error": "In our tests on 74 crystals, none a known magnet or with a U, 83 quadrupole couplings lay typically 10% from the measured ones, but small ones can be far off, and in four salts with nearly degenerate d orbitals Fe's Mössbauer splittings were mostly 1.6 to 3 times too large."}, "notes": ["The gradients are for atoms at rest. Vzz is the tensor's principal value of largest size. A coupling is the size of eQVzz/h, for the isotope's tabulated quadrupole moment Q (Stone, IAEA, INDC(NDS)-0833, 2021). A site's number counts its element's sites in the structure's order.", "The gradients are those of the magnetic state, whose order, uneven filling of the orbitals or slight distortion can give a site a gradient or an asymmetry that the structure's symmetry forbids. Where it makes a site's atoms differ, the largest is given. An NQR line leaves out the hyperfine field of that order, which would split it.", "In our tests on five metals of lanthanides with 4f in the core, each relaxed in both codes, our DFT code's and VASP's gradients at atoms other than the lanthanide and Pt differed by up to a quarter, and small ones and their asymmetries by more.", "Any hyperfine field from the 4f moments of Ho is left out.", "The remaining notes are on the crystal's structure and ground state.", "Ho is calculated as trivalent, with its 4f electrons held in the core, so their moment and levels are left out. Its PAW file is pslibrary's, regenerated with an added f projector that was set by agreement with VASP.", "r²SCAN puts the magnetic metals Cr, Fe and Co too low in energy beside many of their compounds, so one that has been made can seem unstable, most of all where that element is among its competing phases."], "caution": "Some of these results are doubtful; see the notes after them.", "values": {"sites": {"Ho1": {"Vzz_1e21_V_per_m2": null}, "Ho2": {"Vzz_1e21_V_per_m2": null}, "Ho3": {"Vzz_1e21_V_per_m2": null}, "Co1": {"Vzz_1e21_V_per_m2": 5.56, "asymmetry": 0.57, "isotope": "59Co", "quadrupole_coupling_size_MHz": 56.5, "highest_NQR_line_MHz": 11.7}, "Co2": {"Vzz_1e21_V_per_m2": -4.9, "asymmetry": 0.74, "isotope": "59Co", "quadrupole_coupling_size_MHz": 49.7, "highest_NQR_line_MHz": 10.0}, "Al1": {"Vzz_1e21_V_per_m2": -0.71, "asymmetry": 0.48, "Vzz_axis": "along c", "isotope": "27Al", "quadrupole_coupling_size_MHz": 2.53, "highest_NQR_line_MHz": 0.73}, "Al2": {"Vzz_1e21_V_per_m2": -0.43, "asymmetry": 0.64, "Vzz_axis": "along a", "isotope": "27Al", "quadrupole_coupling_size_MHz": 1.54, "highest_NQR_line_MHz": 0.433}}}, "structure": {"cell": {"a": 9.165, "b": 9.508, "c": 9.811}, "sites": [["Ho", "8l", 0, 0.3017, 0.2381], ["Ho", "8m", 0.1878, 0, 0.1743], ["Ho", "8n", 0.2827, 0.3186, 0], ["Co", "4g", 0, 0.1694, 0], ["Co", "4i", 0, 0, 0.3871], ["Al", "2b", 0, 0.5, 0.5], ["Al", "2d", 0.5, 0, 0.5]], "relaxed_in": "r²SCAN", "starting_structure": "a calculated one from the Open Quantum Materials Database"}, "ground_state": {"method": "r²SCAN", "program": "our DFT code", "energy_above_hull_meV_per_atom": 6, "magnetic_order_without_4f_moments": "antiferromagnetic"}, "notes_on_the_results": {"notes": ["In 10²¹ V/m², Vzz comes out as +12.6 (asymmetry 0.73) at Ho1, +2.46 (asymmetry 0.82) at Ho2 and −17.7 (asymmetry 0.19) at Ho3. That isn't given as a value, since the 4f electrons are frozen as a round shell, which leaves out their own gradient.", "By Löwdin's projections, Al1's p orbital along the axis of Vzz holds 0.90 electrons, and the two across it 0.90 each on average; Al2's p orbital along the axis of Vzz holds 0.88 electrons, and the two across it 0.84 each on average. These counts move charge from anions to cations, so they compare only between sites with like neighbours, and to about 0.03 electron. In our tests an imbalance of under 0.2 electron followed the gradient poorly.", "At Co1 and Co2, a coarser mesh of k-points may change the gradient by up to a quarter, or by 0.04 × 10²¹ V/m² where it is small.", "Where the asymmetry is near 1, Vzz's sign and axis say little.", "The remaining notes are on the crystal's structure and ground state.", "DFT often gives a metal weak moments, outside its 4f shells, that the real one lacks, so this one's may not be real."]}, "run_times": {"this_property": ["Our DFT code, r²SCAN single point with electric field gradients, with its SCF unconverged (36 atoms, 128 k-points, spin-polarised): 17 min on 16 vCPUs (AMD EPYC).", "Our DFT code, r²SCAN single point with electric field gradients, 2 runs (36 atoms, spin-polarised): 6.1 min (72 k-points) and 12 min (128 k-points) on 16 vCPUs (AMD EPYC).", "Our DFT code, r²SCAN single point (36 atoms, 108 k-points, spin-polarised): 11 min on 16 vCPUs (AMD EPYC).", "Together these used 12 vCPU-hours."]}}